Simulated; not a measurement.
{"material": "amorphous Hf₅₈Si₄₂ oxide", "nominal_atomic_percent": {"Hf": 19.33, "O": 66.67, "Si": 14.0}, "how_its_cells_were_made": "The learned potential PET-MAD-S 1.6 cooled 6 melts of about 100 atoms (starting temperature 4100 to 4500 K) at 90 to 99 K/ps, with its pressure corrected to DFT's, to 45% of their starting temperature, and then to 300 K in a few ps. VASP, in r²SCAN+rVV10 without spin, then relaxed each glass's atoms and volume at 0 K. Springs kept the hot anions from pairing. So fast a quench leaves more disorder than a real glass has, and the composition may really crystallise or unmix.", "cell": "Number 2 of 6. One cell's values scatter about the glass's.", "atoms_in_the_cell": {"Hf": 19, "O": 66, "Si": 14}, "structure": {"method": "A learned potential's quench, last relaxed in r²SCAN+rVV10 by our DFT code.", "cubic_cell_side_angstrom": 10.836, "positions_angstrom": {"Hf": [[6.89, 9.35, 3.46], [9.54, 10.68, 5.0], [5.88, 0.91, 5.37], [1.44, 8.01, 5.44], [2.85, 4.62, 9.37], [5.45, 5.09, 1.26], [8.07, 10.18, 10.19], [2.86, 5.45, 3.8], [10.56, 5.03, 6.2], [8.13, 2.34, 0.47], [9.07, 2.28, 7.04], [8.06, 3.55, 4.15], [5.14, 0.06, 1.41], [2.07, 2.15, 6.28], [0.71, 7.07, 8.94], [4.66, 3.9, 6.14], [2.01, 9.78, 0.39], [3.12, 1.32, 9.31], [0.54, 10.25, 8.32]], "O": [[1.08, 4.85, 10.32], [0.22, 9.41, 4.82], [6.79, 5.06, 3.25], [5.95, 0.31, 3.44], [6.51, 10.16, 8.63], [10.07, 0.41, 6.91], [10.77, 9.34, 1.39], [6.62, 0.89, 0.42], [7.17, 5.86, 8.47], [0.55, 8.37, 7.32], [0.24, 3.0, 6.65], [2.92, 3.06, 8.08], [9.82, 4.8, 4.0], [6.93, 5.76, 5.87], [8.79, 3.97, 6.05], [7.19, 8.11, 7.03], [4.78, 9.12, 2.58], [9.76, 9.91, 9.35], [6.25, 6.77, 0.79], [8.24, 3.47, 8.45], [4.31, 1.74, 1.85], [10.67, 0.71, 3.0], [3.1, 7.59, 6.5], [7.78, 8.21, 9.97], [9.16, 0.46, 0.8], [6.24, 3.04, 5.06], [5.13, 1.59, 8.85], [1.08, 6.1, 5.06], [7.17, 4.17, 10.74], [2.17, 0.59, 7.58], [6.44, 7.57, 4.08], [0.01, 7.25, 10.81], [9.29, 6.47, 6.89], [1.57, 8.89, 9.48], [2.74, 7.66, 3.78], [8.68, 7.56, 1.54], [3.79, 4.11, 2.27], [9.93, 2.95, 10.66], [1.75, 1.13, 4.63], [7.97, 1.21, 9.26], [4.21, 1.87, 6.02], [2.84, 3.93, 5.3], [7.06, 1.39, 6.99], [4.25, 5.37, 7.6], [4.74, 5.47, 4.81], [10.82, 7.03, 2.72], [1.77, 2.33, 2.25], [1.35, 0.52, 9.99], [3.8, 10.65, 10.7], [2.2, 10.61, 2.27], [7.62, 10.12, 5.18], [6.94, 9.35, 1.23], [2.81, 8.13, 1.13], [9.97, 4.96, 1.4], [0.89, 5.45, 7.75], [8.84, 9.89, 3.06], [4.93, 8.03, 8.25], [1.37, 4.86, 2.72], [2.92, 2.83, 10.74], [2.75, 6.7, 9.04], [8.8, 1.75, 4.96], [4.4, 4.94, 10.51], [9.4, 5.37, 9.76], [5.3, 10.04, 6.39], [4.3, 6.42, 2.43], [8.07, 2.7, 2.36]], "Si": [[9.86, 10.55, 2.02], [3.69, 7.94, 2.45], [6.23, 6.04, 4.43], [10.28, 7.72, 1.36], [6.54, 1.0, 8.48], [5.95, 9.05, 7.49], [3.15, 2.79, 1.55], [3.8, 6.96, 7.79], [7.37, 7.85, 0.63], [7.94, 4.74, 9.35], [10.4, 4.49, 10.75], [10.71, 5.39, 2.77], [1.49, 0.96, 3.06], [7.69, 6.57, 7.09]]}}, "density": {"method": "The volume that VASP's r²SCAN+rVV10 gave after the learned potential's quench.", "known_error": "It was 4% from the measured density (root mean square) in 45 oxide glasses and dense films.", "g_per_cm3": 6.32}, "thermal_conductivity": {"method": "Calculated by the harmonic theory of Allen and Feldman, in r²SCAN+rVV10 without spin, by our plane-wave PAW DFT code. That relaxed the cell's atoms again at its volume, to 0.003 eV/Å, and found its force constants by perturbation theory, at 500 eV and Γ. They were interpolated to 4×4×4 wavevectors, with the long-ranged forces of the Born charges. A mode's diffusivity sums its couplings to the others by the heat flux, and we gave that sum's delta function a Gaussian's standard deviation of 1.3 meV, which is four spacings of the lower half of the modes. The modes have Bose–Einstein statistics, and the structure is frozen at every temperature. Anharmonicity, the long free paths of sound waves, any electrons' heat and a film's interfaces are left out.", "known_error": "It usually reads low, and it failed its check on films. For about 55 bulk oxide glasses at room temperature, it gave a median 0.8 of the measured value, and 0.65 to 1.1 for eight in ten. About a quarter of those were measured as diffusivities, which we multiplied by our own heat capacities. For 19 oxide and nitride films the median was 0.8 too, but that range was 0.5 to 1.6, and it predicted the changes between one laboratory's films no better than assuming none. In–Zn and In–Ga–Zn oxides read 0.45 to 0.75, and no oxide of Hf or Zr could be checked. Other temperatures are nearly unchecked, and the cold values can be much lower still, as Si₃N₄'s was at 100 K.", "cautions": ["Some of these results are doubtful; see the notes after them."], "at_300_k_w_per_m_k": 0.695, "along_x_y_and_z_at_300_k_w_per_m_k": [0.677, 0.763, 0.644], "by_temperature_w_per_m_k": {"100 K": 0.36, "150 K": 0.485, "200 K": 0.577, "250 K": 0.644, "300 K": 0.695, "400 K": 0.762, "500 K": 0.803, "600 K": 0.829}, "notes_on_the_results": {"cautions": ["In this cell, some interpolated modes away from Γ are imaginary, and are left out."]}}, "dielectric_response": {"method": "Perturbation theory in r²SCAN+rVV10 by our DFT code, on a shifted 2×2×2 mesh, with the ions' part from the harmonic modes at Γ. One soft mode can dominate that part in a cell.", "known_error": "These weren't themselves checked against measurements. In 356 oxide cells both constants were a median 2% above those of a method in VASP, whose static constant erred by about 25% against measured oxides. That one was 1.6 to 1.8 times too high for five of nine films with much La or Zr, and only 0.4 to 0.6 of the four highest measured constants, those of Nb₂O₅, SrTa₂O₆, LaLuO₃ and a bismuth borate.", "electronic_dielectric_constant": 3.42, "static_dielectric_constant": 12.9, "mean_born_charges_e": {"Hf": 4.85, "O": -2.15, "Si": 3.53}}, "run_times": ["r²SCAN+rVV10 relaxation, perturbation theory with a field and Allen–Feldman sums in our DFT code (99 atoms): 682 s on 16 vCPUs (AMD EPYC)."]}